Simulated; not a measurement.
{"formula": "CrRh9Pt2", "space_group": "P4/mmm", "property": "magnetic ground state among collinear orders", "method": {"name": "r²SCAN", "program": "dft", "known_error": "On metals of V to Ni other than oxides and halides in our tests, it told rightly whether a magnet has a net moment or is an antiferromagnet in 82 of 96, made strong magnets' net moments 14% too large on average, and gave moments to 13 of 22 that have no magnetic order. Its competing phases and elements may have used any of our builds. Put on one zero, their energies agreed within 0.13 meV per atom in nine of ten, but about one magnetic run in fifty ended in another state."}, "notes": ["The moments are spins alone, and a site's is that within a sphere whose radius is about 0.4 of its atom's shortest bond.", "A label such as Rh1 counts that element's sites, in the structure's order.", "The values with spin–orbit coupling rest on a further run, with no atom moved and the spins started along c. All the others leave it out.", "The polarisation is averaged over about 0.1 eV.", "Moments that are too large can reverse the polarisation's sign, as they do in iron.", "r²SCAN puts the magnetic metals Cr, Fe and Co too low in energy beside many of their compounds, so one that has been made can seem unstable, most of all where that element is among its competing phases.", "In our tests r²SCAN made most magnetic metals' net moments too large, a few by over half. A weak moment can be several times too large, and even a large one may not be real."], "caution": "Some of these results are doubtful; see the notes after them.", "structure": {"cell": {"a": 3.813, "c": 11.484}, "sites": [["Cr", "1a", 0, 0, 0], ["Rh", "1c", 0.5, 0.5, 0], ["Rh", "2e", 0, 0.5, 0.5], ["Rh", "2h", 0.5, 0.5, 0.3303], ["Rh", "4i", 0, 0.5, 0.1619], ["Pt", "2g", 0, 0, 0.3343]], "relaxed_in": "r²SCAN", "starting_structure": "a calculated one from the Alexandria database"}, "values": {"magnetic_order": "ferromagnetic", "kind_of_order_is_decided_in_this_method": false, "net_moment_μB_per_formula_unit": 0.64, "magnetisation_T": 0.045, "site_moments_μB": {"Cr": 2.54, "Rh1": -0.31, "Rh3": -0.17, "Rh4": -0.31, "Pt": -0.09}, "spin_polarisation_at_fermi_level_percent": 5, "with_spin_orbit": {"sizes_of_spin_moments_μB": {"Cr": 2.54, "Rh": {"from": 0.07, "to": 0.27}}, "net_spin_moment_μB_per_formula_unit": 1.09}, "without_it_on_the_same_k_points": {"sizes_of_spin_moments_μB": {"Cr": 2.55, "Rh": {"from": 0.1, "to": 0.28}}, "net_spin_moment_μB_per_formula_unit": 1.31}, "list_of_orders": [{"order": "spins opposed in none of the Cr–Cr pairs at 3.81 Å and all at 11.47 Å", "energy_meV_per_magnetic_atom": -5.8}, {"order": "parallel spins", "energy_meV_per_magnetic_atom": 0}, {"order": "spins opposed in all of the Cr–Cr pairs at 3.81 Å and all at 11.47 Å", "energy_meV_per_magnetic_atom": 29}, {"order": "spins opposed in all of the Cr–Cr pairs at 3.81 Å and none at 11.47 Å", "energy_meV_per_magnetic_atom": 48}]}, "ground_state": {"method": "r²SCAN", "program": "dft", "energy_above_hull_meV_per_atom": 34}, "notes_on_the_results": {"notes": ["By their coarse meshes of k-points, the list's energies can be several meV off.", "The magnetic order is undecided, since the lowest states are too close to rank with confidence. One of them has opposed spins and no net moment, and the values are for another. The opposed moments on Rh are too small to count in the order's name, and over 0.5 μB they would make it ferrimagnetic.", "This is the lowest state found from nine collinear starts. The list's distances and energies, per Cr, are from rougher runs with fewer k-points, on the structure relaxed from parallel spins. With the two compared states relaxed and with the full k-points, the best other state lies 3.1 meV per Cr higher. The list leaves out further states, from +53 up."]}}